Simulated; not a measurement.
{"formula": "Pb2Cu2Br7", "space_group": "C2/m", "property": "band gap", "method": {"name": "HSE06, without phonons or spin–orbit coupling, but for the values that name the coupling", "program": "dft", "known_error": "In our tests on 44 magnetic insulators of 3d metals, HSE06 missed the measured gap, mostly an edge of absorption, by 0.7 eV on average, and was usually too wide."}, "notes": ["Whether the gap is direct is judged in the zone of the magnetic cell, which is twice as large as the crystal's primitive cell and folds its bands.", "That is with the moments along c, and is only an estimate, since a magnet's band edges may be other states in the two methods.", "The remaining notes are on the crystal's structure and ground state.", "r²SCAN binds monovalent Cu in halides too weakly against divalent Cu and the metal, by 0.3 to 0.5 eV for each Cu atom in our tests against measurement. So it makes the real CuCl, CuBr and CuI unstable, and halides with less Cu too stable.", "r²SCAN+rVV10 can choose the wrong magnetic order, or give one to a crystal that really has none."], "caution": "The crystal's structure or ground state is in some doubt; see the notes after the results.", "values": {"band_gap_eV": 1.21, "gap_type": "indirect", "least_direct_gap_eV": 1.25, "band_gap_with_spin_orbit_eV": 1.17, "sizes_of_the_largest_moments_within_atomic_spheres_μB": {"Cu": 0.31, "Br": 0.13}}, "structure": {"cell": {"a": 9.346, "b": 11.298, "c": 6.807, "beta": 98.54}, "sites": [["Pb", "4g", 0, 0.2903, 0], ["Cu", "4i", 0.2443, 0, 0.4325], ["Br", "2c", 0, 0, 0.5], ["Br", "4i", 0.6248, 0, 0.2301], ["Br", "8j", 0.2288, 0.3179, 0.7367]], "relaxed_in": "r²SCAN+rVV10", "starting_structure": "a calculated one from the Alexandria database"}, "ground_state": {"method": "r²SCAN+rVV10", "program": "dft", "energy_above_hull_meV_per_atom": 94, "band_gap_eV": 0.31, "band_gap_with_spin_orbit_eV": 0.27, "magnetic_order": "antiferromagnetic"}, "notes_on_the_results": {"notes": ["The gap with spin–orbit coupling is HSE06's, less the 0.04 eV that the coupling takes from the gap in r²SCAN+rVV10 on this structure.", "The coupling changes the ground state's gap by at most a third, and on average narrows its direct gaps by under a third of the least one, so the bands are taken not to be inverted by it.", "The remaining notes are on the crystal's structure and ground state.", "The crystal's relaxation moved far from the starting structure."]}, "run_times": {"this_property": ["HSE06 single point with band energies (22 atoms, 12 k-points, bands at 5 k-points, spin-polarised): 85 s on 32 vCPUs (Intel Xeon)."]}}